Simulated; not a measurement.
{"formula": "Y3Zn8", "space_group": "Immm", "property": "plasma frequency and Fermi velocity", "method": {"name": "r²SCAN", "program": "The DFT code and BoltzTraP2 26.3.1", "known_error": "In our tests on 28 metals, its plasma frequencies missed the measured ones by 13% in the median and were mostly too high, most of all in the magnets Fe and FeSn, at 1.7 and 2.6 times the measured."}, "notes": ["BoltzTraP2 interpolated the bands from 3591 irreducible k-points. The sums over the Fermi surface are at 300 K, without spin–orbit coupling. The plasma frequency is Drude's, unscreened. All electrons are taken to have one mean free path λ, which isn't calculated. Correlations that make electrons heavier are left out."], "structure": {"cell": {"a": 3.658, "b": 4.312, "c": 26.441}, "sites": [["Y", "2a", 0, 0, 0], ["Y", "4j", 0.5, 0, 0.3543], ["Zn", "4i", 0, 0, 0.256], ["Zn", "4i", 0, 0, 0.4518], ["Zn", "4j", 0.5, 0, 0.0951], ["Zn", "4j", 0.5, 0, 0.1892]], "relaxed_in": "r²SCAN", "starting_structure": "a calculated one from the Alexandria database"}, "values": {"plasma_frequency_eV": 5.16, "rms_fermi_velocity_1e5_m_per_s": 5.87, "resistivity_times_mean_free_path_1e-16_ohm_m2": 11.7, "lowest_plasma_frequency_eV": 4.69, "highest_plasma_frequency_eV": 5.98, "resistivity_times_mean_free_path_along_best_axis_1e-16_ohm_m2": 8.67, "resistivity_times_mean_free_path_along_worst_axis_1e-16_ohm_m2": 15.5}, "ground_state": {"method": "r²SCAN", "program": "dft", "energy_above_hull_meV_per_atom": 23, "magnetic_order": "none"}, "notes_on_the_results": {"notes": ["The plasma frequency is 5.98 eV along a, 4.69 along c and 4.69 along b, with a root mean square of 5.16. On their own k-mesh, these sums have 0.56 states per eV and atom at the Fermi level.", "The resistivity times λ is 8.67 × 10⁻¹⁶ Ω m² along a, 13.1 along b and 15.5 along c, with a harmonic mean of 11.7."]}, "run_times": {"this_property": ["r²SCAN single point with band energies, 11 runs (11 atoms, 256 k-points): from 11 s (bands at 89 k-points) to 31 s (bands at 1,197 k-points) on 16 vCPUs (AMD EPYC), summing to 4.0 min.", "BoltzTraP2, band interpolation and Boltzmann transport, 4 runs (11 atoms, 10 bands): from 8 s (184 irreducible k-points) to 20 s (1,208 irreducible k-points) on 4 vCPUs (AMD EPYC), summing to 50 s.", "BoltzTraP2, band interpolation and Boltzmann transport (11 atoms, 10 bands, 3,591 irreducible k-points): 57 s on 32 vCPUs (AMD EPYC).", "Together these used 99 vCPU-minutes."]}}